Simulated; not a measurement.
{"subject": "A step of wet etching: the Sn–O bond of Sn(CH₃)(OH)₂–OSn(OH)₂CH₃, attacked in water by oxalic acid, with 3 further water molecules", "context": "The cluster is a free molecule that stands for one site of a tin-oxo resist, with no lattice to hold it. A metal starts with at most four neighbours here, fewer than it has in many solids, and so may react far more easily than its film. Its levels include its uptake of water, which is taken to be fast, so they aren't like for like with a nonmetal's. It can take up only the case's own few waters, which it shares with any second metal, so it may still have too few. The etchant is met in oxalic acid. Clusters and etchants are crossed systematically, so this needn't be a workable etch, and one step's rate isn't a film's etch rate.", "cluster_smiles": "[CH3][Sn]([OH])([OH])[O:2][Sn:1]([CH3])([OH])[OH]", "etchant_smiles": "[OH:3]C(=O)C(O)=O", "numbered_atoms": "1 is the centre, 2 leaves it, and 3 or an atom like it attacks. Protons on N, O, S and halogens are free to move, so the names are of the starting forms.", "total_charge": 0, "method": {"search": "A learned potential (OrbMol-v2), with a correction for the solvent that we fitted to DFT, searched at random for the complexes, intermediates and saddles, with protons passing directly or by way of the other molecules. It kept only paths on which the named etchant breaks the named bond, though a water may bind the centre too, and which leave the cluster's other bonds whole. So an attack by another of the molecules, on another bond or on a capping group may be faster. It also left out structures with a further bridge to a metal, which can be much lower. Most of that search ran on a quicker network that we taught to copy the potential, which then refined the lowest. A second search tried more of the waters on each metal, and other ways of sharing them and their protons, at the minima and saddles of the likelier paths, and a third did so again at those that then seemed to decide the barrier. DFT converged those that seemed clearly lower, and ωB97M-V chose among them. B3LYP-D4 binds each of a metal's ligands about 10 kJ/mol more weakly than ωB97M-V. That, and its liking for H₃O⁺, were then allowed for in choosing those forms, the paths and the side wells. All structures are closed shells, so no path by way of radicals, or of the solid's own electrons and holes, was searched.", "structures_and_vibrations": "B3LYP-D4 in PySCF, in a C-PCM continuum of water with SMD's radii (but at least 2 Å for metals), then converged the lowest candidates, followed each saddle downhill to both its ends by relaxations in short steps, and gave the vibrations, by differences of its forces. Its basis is def2-SVP on H to F, and def2-TZVP on heavier atoms without the main groups' f functions, with diffuse functions on N, chalcogens and halogens. Every structure, vibration and energy here is from DFT or beyond. ", "energies": "Final energies are single points by PySCF, in the def2-TZVPD basis with density fitting, in SMD's continuum of water at 25 °C, with SMD18's radii for Br and I and at least 2 Å for each metal. Elements past Kr have def2's scalar-relativistic core potentials, and there is no other relativity, no spin–orbit coupling and no counterpoise correction. The second continuum is C-PCM, with 1.2 times the van der Waals radii (1.32 Å for H, and at least 2.4 Å for metals) and no surface tensions. The values in a vacuum are on the same structures. There most ions with two or more negative charges don't bind their last electrons, which only the basis holds in. CCSD(T) is a composite estimate of its basis limit in a vacuum, with ωB97M-V's solvation energy added: Hartree–Fock in quadruple zeta, MP2's correlation extrapolated from triple and quadruple zeta (both by PySCF), and Psi4's DLPNO-CCSD(T) less its local MP2 in triple zeta, with its normal cut-offs, but for a tight one on pairs and looser ones on triples. The bases are jun-cc-pV(n+d)Z for H, B to F and Al to Cl, cc-pwCVnZ for the d block, and aug-cc-pwCVnZ less its highest diffuse shell for the heavier p block, with core potentials from Cu on. The d block's outer cores and the heavier p block's d shells are correlated, and other cores are frozen. On 14 small reactions of ours, the local approximation was 0.014 eV (0.6% of their mean size) from canonical CCSD(T) on average, and at most 0.04 eV (3%), and bound every complex a little too weakly.", "charges_and_bond_orders": "Charges, Wiberg's bond orders (both in intrinsic atomic orbitals) and frontier levels are ωB97M-V's in SMD. Atoms are numbered by their lines in that point's own structure, and angles are in degrees.", "free_energies": "A free energy adds to each method's energy the zero-point and thermal terms of a rigid rotor and harmonic oscillator, with Grimme's free-rotor entropy for soft modes, at 1 mol/L. Each state is the lowest arrangement that was found for it, with no symmetry number or entropy of conformers, so values are for one bond. Changes of conformer and of hydrogen bonds, the moves of protons away from an intermediate's centre or within the reactants' and products' complexes, and a metal's uptake of water are all taken to be fast.", "barriers_and_rates": "The barrier is the largest rise in free energy along the path, from the separate reactants, their complex, or any intermediate that is reached before that rise's top. B3LYP-D4, with estimated thermal terms, judges which minima off the path are so reached. But where such a minimum seemed deep enough to raise the barrier, and its way in lay within about 30 kJ/mol of that top, ωB97M-V at 25 °C settles it for all methods. Every method's barrier is along the path that is lowest by ωB97M-V, which needn't be its own lowest. Rates are Eyring's, with no tunnelling or recrossing. The continuum is that of pure water at 25 °C at every temperature, which is a rough stand-in for a hot or concentrated bath, and its own entropy is counted in the energy. Bringing molecules together costs a gas's entropy here, so a barrier from the separate reactants probably grows too fast with temperature, by roughly 15 kJ/mol in 100 K, and these rates give no reliable activation energy."}, "known_errors": "These calculations missed their check against measurements, in every method. On 31 measured rates of molecules in water, ωB97M-V's barriers are 13 kJ/mol (17%) off on average, which is over a hundredfold in rate. It orders 49 of 53 clearly different pairs of molecules' rates rightly, but its differences are about as far off as the measured ones are large. Against 19 etch rates of Si, Ge and their compounds, each taken as one site's barrier, it's 27 kJ/mol (30%) off, and orders only 16 of 21 clear pairs rightly, so it doesn't predict selectivities. Its 22 activation energies are 30 kJ/mol (51%) too low on average. No molecule tested an oxidation, fluoride's attack on Si, or any bond of Si or Ge but Si–O, and nothing tested HfO₂, ZrO₂, a low-k film or any III–V compound but AlN. For metals, ωB97M-V's barriers are 15 kJ/mol (29%) too low on average for eight exchanges on dissolved Al and Ga. Against nine etch rates of metals' oxides they are 44 (54%) too low, and order only 8 of 14 clear pairs rightly. In our own tests, three new searches in place of the one, with an earlier and less thorough way of following them up, moved 102 barriers by 4 kJ/mol (6%) on average, 13 of them by over 10, and by at most 26. Converging and vibrating the structures again in a triple-zeta basis on every atom moved 21 smaller cases' barriers by 1.2 kJ/mol (1.4%) on average, and by at most 4. The forces leave out the grid's response. Adding it, on a finer grid, moved 34 structures' free energies by 0.3 kJ/mol on average (0.4% of a typical barrier), and by at most 3.", "separate_reactants": {"about": "The zero of every level is the cluster alone at 1 mol/L, and the etchant together with its waters at 1 mol/L, each in the continuum. Its metal has taken up no more water there, so the other levels include any that it then binds.", "cluster": {"centre": "Sn6", "centre's_charge": 1.85, "centre's_neighbours": [{"atoms": "Sn6–O5", "group": "O(Sn), which leaves", "length_ang": 2.002, "bond_order": 0.67, "charge": -1.05, "hydrogen_bonds_accepted": 0}, {"atoms": "Sn6–C7", "group": "CH₃", "length_ang": 2.119, "bond_order": 0.88, "charge": -0.85, "angle_from_the_leaving_atom": 118}, {"atoms": "Sn6–O8", "group": "OH", "length_ang": 2.014, "bond_order": 0.66, "charge": -0.97, "hydrogen_bonds_accepted": 0, "angle_from_the_leaving_atom": 102}, {"atoms": "Sn6–O9", "group": "OH", "length_ang": 2.014, "bond_order": 0.66, "charge": -0.97, "hydrogen_bonds_accepted": 0, "angle_from_the_leaving_atom": 102}], "highest_filled_eV": -10.614, "lowest_empty_eV": 0.125}, "etchant_with_its_waters": {"molecules": "C₂H₂O₄ + 3 H₂O", "highest_filled_eV": -10.812, "imaginary_modes_counted_as_real_per_cm": ["71i"]}}, "mechanism": "binding first: the metal takes a new group, beside its waters or in place of one, and the bond breaks afterwards", "lowest_path_found": [{"point": "the reactants' complex", "molecules": "Sn₂C₂H₁₈O₈²⁺ + C₂O₄²⁻", "free_energy_at_25_C_kJ_per_mol": {"ωB97M-V": -39.1, "PBE0-D3(BJ)": -35.3, "r²SCAN-D4": -53.9, "LC-ωPBE-D3(BJ)": -36.9, "ωB97M-V in C-PCM": -32.0}, "energy_without_thermal_terms_by_ωB97M-V_kJ_per_mol": -119.6, "centre": "Sn6", "centre's_charge": 1.83, "centre's_neighbours": [{"atoms": "Sn6–O5", "group": "O(Sn), which leaves", "length_ang": 1.997, "bond_order": 0.65, "charge": -1.03, "hydrogen_bonds_accepted": 0}, {"atoms": "Sn6–C7", "group": "CH₃", "length_ang": 2.128, "bond_order": 0.84, "charge": -0.85, "angle_from_the_leaving_atom": 164}, {"atoms": "Sn6–O8", "group": "OH₂", "length_ang": 2.194, "bond_order": 0.37, "charge": -0.75, "hydrogen_bonds_accepted": 0, "angle_from_the_leaving_atom": 94}, {"atoms": "Sn6–O9", "group": "OH₂", "length_ang": 2.338, "bond_order": 0.26, "charge": -0.73, "hydrogen_bonds_accepted": 0, "angle_from_the_leaving_atom": 80}, {"atoms": "Sn6–O17", "group": "OH₂", "length_ang": 2.338, "bond_order": 0.25, "charge": -0.71, "hydrogen_bonds_accepted": 0, "angle_from_the_leaving_atom": 80}, {"atoms": "Sn6–O18", "group": "OH", "length_ang": 2.084, "bond_order": 0.51, "charge": -0.89, "hydrogen_bonds_accepted": 1, "angle_from_the_leaving_atom": 89}]}, {"point": "saddle 1", "what": "Between the two ends of its descents, Sn6–O12 forms.", "unstable_mode_per_cm": "57i", "that_mode_mostly_changes": ["Sn6–O12"], "free_energy_at_25_C_kJ_per_mol": {"ωB97M-V": -13.7, "PBE0-D3(BJ)": -2.3, "r²SCAN-D4": -24.1, "LC-ωPBE-D3(BJ)": -8.9, "ωB97M-V in C-PCM": -8.2}, "energy_without_thermal_terms_by_ωB97M-V_kJ_per_mol": -94.7, "centre": "Sn6", "centre's_charge": 1.84, "centre's_neighbours": [{"atoms": "Sn6–O5", "group": "OH(Sn), which leaves", "length_ang": 2.092, "bond_order": 0.44, "charge": -0.82, "hydrogen_bonds_accepted": 0}, {"atoms": "Sn6–C7", "group": "CH₃", "length_ang": 2.127, "bond_order": 0.86, "charge": -0.84, "angle_from_the_leaving_atom": 151}, {"atoms": "Sn6–O8", "group": "OH", "length_ang": 2.084, "bond_order": 0.53, "charge": -0.9, "hydrogen_bonds_accepted": 1, "angle_from_the_leaving_atom": 84}, {"atoms": "Sn6–O9", "group": "OH", "length_ang": 2.046, "bond_order": 0.56, "charge": -0.89, "hydrogen_bonds_accepted": 1, "angle_from_the_leaving_atom": 93}, {"atoms": "Sn6–O12", "group": "O(C)", "length_ang": 2.557, "bond_order": 0.17, "charge": -0.7, "hydrogen_bonds_accepted": 0, "angle_from_the_leaving_atom": 66}, {"atoms": "Sn6–O17", "group": "OH₂", "length_ang": 2.279, "bond_order": 0.3, "charge": -0.74, "hydrogen_bonds_accepted": 0, "angle_from_the_leaving_atom": 78}]}, {"point": "intermediate 1", "what": "an intermediate with the bond whole, and a new group other than water on the metal", "molecules": "Sn₂C₄H₁₈O₁₂", "free_energy_at_25_C_kJ_per_mol": {"ωB97M-V": -44.7, "PBE0-D3(BJ)": -32.7, "r²SCAN-D4": -58.6, "LC-ωPBE-D3(BJ)": -40.3, "ωB97M-V in C-PCM": -45.8}, "energy_without_thermal_terms_by_ωB97M-V_kJ_per_mol": -122.4, "centre": "Sn6", "centre's_charge": 1.83, "centre's_neighbours": [{"atoms": "Sn6–O5", "group": "OH(Sn), which leaves", "length_ang": 2.154, "bond_order": 0.4, "charge": -0.82, "hydrogen_bonds_accepted": 0}, {"atoms": "Sn6–C7", "group": "CH₃", "length_ang": 2.138, "bond_order": 0.82, "charge": -0.86, "angle_from_the_leaving_atom": 167}, {"atoms": "Sn6–O8", "group": "OH", "length_ang": 2.076, "bond_order": 0.52, "charge": -0.89, "hydrogen_bonds_accepted": 1, "angle_from_the_leaving_atom": 80}, {"atoms": "Sn6–O9", "group": "OH", "length_ang": 2.075, "bond_order": 0.52, "charge": -0.88, "hydrogen_bonds_accepted": 1, "angle_from_the_leaving_atom": 88}, {"atoms": "Sn6–O10", "group": "O(C)", "length_ang": 2.221, "bond_order": 0.36, "charge": -0.65, "hydrogen_bonds_accepted": 0, "angle_from_the_leaving_atom": 79}, {"atoms": "Sn6–O17", "group": "OH₂", "length_ang": 2.335, "bond_order": 0.27, "charge": -0.73, "hydrogen_bonds_accepted": 0, "angle_from_the_leaving_atom": 77}]}, {"point": "saddle 2", "what": "Between the two ends of its descents, Sn6–O12 forms.", "unstable_mode_per_cm": "21i", "that_mode_mostly_changes": ["Sn6–O12"], "free_energy_at_25_C_kJ_per_mol": {"ωB97M-V": -40.3, "PBE0-D3(BJ)": -30.3, "r²SCAN-D4": -52.1, "LC-ωPBE-D3(BJ)": -37.2, "ωB97M-V in C-PCM": -39.9}, "energy_without_thermal_terms_by_ωB97M-V_kJ_per_mol": -117.2, "centre": "Sn6", "centre's_charge": 1.85, "centre's_neighbours": [{"atoms": "Sn6–O5", "group": "OH(Sn), which leaves", "length_ang": 2.088, "bond_order": 0.48, "charge": -0.83, "hydrogen_bonds_accepted": 0}, {"atoms": "Sn6–C7", "group": "CH₃", "length_ang": 2.127, "bond_order": 0.85, "charge": -0.85, "angle_from_the_leaving_atom": 134}, {"atoms": "Sn6–O9", "group": "OH", "length_ang": 2.009, "bond_order": 0.66, "charge": -0.94, "hydrogen_bonds_accepted": 0, "angle_from_the_leaving_atom": 101}, {"atoms": "Sn6–O12", "group": "O(C)", "length_ang": 3.034, "bond_order": 0.04, "charge": -0.65, "hydrogen_bonds_accepted": 1, "angle_from_the_leaving_atom": 68}, {"atoms": "Sn6–O14", "group": "O(C)", "length_ang": 2.199, "bond_order": 0.36, "charge": -0.67, "hydrogen_bonds_accepted": 0, "angle_from_the_leaving_atom": 85}, {"atoms": "Sn6–O17", "group": "OH", "length_ang": 2.122, "bond_order": 0.46, "charge": -0.87, "hydrogen_bonds_accepted": 1, "angle_from_the_leaving_atom": 85}]}, {"point": "intermediate 2", "what": "an intermediate with the bond whole, and a new group other than water on the metal", "molecules": "Sn₂C₄H₁₆O₁₁ + H₂O", "free_energy_at_25_C_kJ_per_mol": {"ωB97M-V": -87.2, "PBE0-D3(BJ)": -74.5, "r²SCAN-D4": -98.9, "LC-ωPBE-D3(BJ)": -85.8, "ωB97M-V in C-PCM": -93.5}, "energy_without_thermal_terms_by_ωB97M-V_kJ_per_mol": -163.2, "centre": "Sn6", "centre's_charge": 1.84, "centre's_neighbours": [{"atoms": "Sn6–O5", "group": "OH(Sn), which leaves", "length_ang": 2.17, "bond_order": 0.39, "charge": -0.83, "hydrogen_bonds_accepted": 0}, {"atoms": "Sn6–C7", "group": "CH₃", "length_ang": 2.143, "bond_order": 0.81, "charge": -0.88, "angle_from_the_leaving_atom": 177}, {"atoms": "Sn6–O8", "group": "OH", "length_ang": 2.092, "bond_order": 0.48, "charge": -0.85, "hydrogen_bonds_accepted": 2, "angle_from_the_leaving_atom": 80}, {"atoms": "Sn6–O9", "group": "OH", "length_ang": 2.08, "bond_order": 0.51, "charge": -0.88, "hydrogen_bonds_accepted": 1, "angle_from_the_leaving_atom": 82}, {"atoms": "Sn6–O12", "group": "O(C)", "length_ang": 2.201, "bond_order": 0.35, "charge": -0.66, "hydrogen_bonds_accepted": 0, "angle_from_the_leaving_atom": 82}, {"atoms": "Sn6–O14", "group": "O(C)", "length_ang": 2.195, "bond_order": 0.35, "charge": -0.67, "hydrogen_bonds_accepted": 0, "angle_from_the_leaving_atom": 82}], "imaginary_modes_counted_as_real_per_cm": ["28i"]}, {"point": "saddle 3", "what": "Between the two ends of its descents, Sn6–O5 breaks.", "unstable_mode_per_cm": "67i", "that_mode_mostly_changes": ["O5–Sn6"], "free_energy_at_25_C_kJ_per_mol": {"ωB97M-V": -55.6, "PBE0-D3(BJ)": -45.4, "r²SCAN-D4": -61.0, "LC-ωPBE-D3(BJ)": -52.5, "ωB97M-V in C-PCM": -57.6}, "energy_without_thermal_terms_by_ωB97M-V_kJ_per_mol": -127.5, "centre": "Sn6", "centre's_charge": 1.86, "centre's_neighbours": [{"atoms": "Sn6–O5", "group": "OH(Sn), which leaves", "length_ang": 2.878, "bond_order": 0.1, "charge": -0.89, "hydrogen_bonds_accepted": 1}, {"atoms": "Sn6–C7", "group": "CH₃", "length_ang": 2.121, "bond_order": 0.86, "charge": -0.86, "angle_from_the_leaving_atom": 178}, {"atoms": "Sn6–O8", "group": "OH₂", "length_ang": 2.166, "bond_order": 0.39, "charge": -0.75, "hydrogen_bonds_accepted": 0, "angle_from_the_leaving_atom": 83}, {"atoms": "Sn6–O9", "group": "OH", "length_ang": 1.995, "bond_order": 0.69, "charge": -0.94, "hydrogen_bonds_accepted": 0, "angle_from_the_leaving_atom": 65}, {"atoms": "Sn6–O12", "group": "O(C)", "length_ang": 2.158, "bond_order": 0.39, "charge": -0.66, "hydrogen_bonds_accepted": 0, "angle_from_the_leaving_atom": 75}, {"atoms": "Sn6–O14", "group": "O(C)", "length_ang": 2.135, "bond_order": 0.41, "charge": -0.64, "hydrogen_bonds_accepted": 0, "angle_from_the_leaving_atom": 71}]}, {"point": "the products' complex", "molecules": "SnC₃H₈O₇ + SnCH₈O₄ + H₂O", "free_energy_at_25_C_kJ_per_mol": {"ωB97M-V": -71.1, "PBE0-D3(BJ)": -62.4, "r²SCAN-D4": -80.5, "LC-ωPBE-D3(BJ)": -68.7, "ωB97M-V in C-PCM": -76.9}, "energy_without_thermal_terms_by_ωB97M-V_kJ_per_mol": -149.7, "centre": "Sn6", "centre's_charge": 1.86, "centre's_neighbours": [{"atoms": "Sn6–O5", "group": "OH(Sn), which leaves", "length_ang": 4.203, "bond_order": 0, "charge": -0.9, "hydrogen_bonds_accepted": 1}, {"atoms": "Sn6–O3", "group": "OH", "length_ang": 2.032, "bond_order": 0.61, "charge": -0.96, "hydrogen_bonds_accepted": 0}, {"atoms": "Sn6–C7", "group": "CH₃", "length_ang": 2.136, "bond_order": 0.82, "charge": -0.87}, {"atoms": "Sn6–O8", "group": "OH₂", "length_ang": 2.184, "bond_order": 0.38, "charge": -0.75, "hydrogen_bonds_accepted": 0}, {"atoms": "Sn6–O12", "group": "O(C)", "length_ang": 2.179, "bond_order": 0.36, "charge": -0.66, "hydrogen_bonds_accepted": 0}, {"atoms": "Sn6–O14", "group": "O(C)", "length_ang": 2.205, "bond_order": 0.33, "charge": -0.62, "hydrogen_bonds_accepted": 1}, {"atoms": "Sn6–O16", "group": "OH₂", "length_ang": 2.198, "bond_order": 0.36, "charge": -0.72, "hydrogen_bonds_accepted": 0}]}], "barrier": {"at_25_C_kJ_per_mol": {"ωB97M-V": 31.6, "PBE0-D3(BJ)": 33.0, "r²SCAN-D4": 37.8, "LC-ωPBE-D3(BJ)": 33.3, "ωB97M-V in C-PCM": 35.9}, "range_over_the_methods_kJ_per_mol": 6.2, "that_range_as_percent_of_ωB97M-V's_barrier": 20, "by_ωB97M-V_it_runs": "from intermediate 2 to saddle 3", "its_parts_by_ωB97M-V_kJ_per_mol": {"energy_in_a_vacuum": -23.3, "the_continuum": 59.0, "zero_point_energy": -2.7, "thermal_enthalpy": 0.4, "minus_T_times_entropy": -1.9}, "the_same_rise_by_the_structures'_B3LYP-D4_kJ_per_mol": 35.4}, "rates": [{"celsius": 25, "barrier_by_ωB97M-V_kJ_per_mol": 31.6, "log10_of_the_rate_per_second_with_1_mol_per_L_of_etchant": {"ωB97M-V": 7.3, "PBE0-D3(BJ)": 7.0, "r²SCAN-D4": 6.2, "LC-ωPBE-D3(BJ)": 7.0, "ωB97M-V in C-PCM": 6.5}}, {"celsius": 80, "barrier_by_ωB97M-V_kJ_per_mol": 31.4, "log10_of_the_rate_per_second_with_1_mol_per_L_of_etchant": {"ωB97M-V": 8.2, "PBE0-D3(BJ)": 7.9, "r²SCAN-D4": 7.3, "LC-ωPBE-D3(BJ)": 8.0, "ωB97M-V in C-PCM": 7.6}}], "net_reaction": {"about": "That bond's reaction with the neutral reagent, between separate molecules in the continuum with no explicit water, each at 1 mol/L but for water, which is pure. Against eight measured equilibria, ωB97M-V's net reactions are 28 kJ/mol (109%) too favourable for the four in which HF replaces a borate's OH, and 6 (47%) off on average for the rest.", "smiles": "O=C(O)C(=O)O + [CH3][Sn]([OH])([OH])[O][Sn]([CH3])([OH])[OH] >> [CH3][Sn]([OH])([OH])[OH] + [CH3][Sn]([OH])([OH])[O]C(=O)C(=O)O", "free_energy_at_25_C_kJ_per_mol": {"ωB97M-V": -24.3, "PBE0-D3(BJ)": -25.6, "r²SCAN-D4": -23.7, "LC-ωPBE-D3(BJ)": -25.9, "CCSD(T)": -20.9, "ωB97M-V in C-PCM": -18.4}, "energy_without_thermal_terms_by_ωB97M-V_kJ_per_mol": -5.2}, "other_saddles_or_held_points": {"about": "These are the structures' own B3LYP-D4 energies, with no thermal terms, above the reactants' complex. None is on the paths above.", "list": [{"between": ["intermediate 2", "an intermediate with the bond whole, and a new group other than water on the metal"], "is_a_saddle": true, "energy_kJ_per_mol": 9.7, "changing_bonds_ang": ["O–H 1.39", "O–H 1.35", "O–H 1.09", "O–H 1.11"]}, {"between": ["an intermediate with the bond whole, and a new group other than water on the metal", "an intermediate with the bond whole, and a new group other than water on the metal"], "is_a_saddle": true, "energy_kJ_per_mol": 20.1, "changing_bonds_ang": ["Sn–O 3.18"]}, {"between": ["the reactants' complex", "an intermediate with the bond whole, and a new group other than water on the metal"], "is_a_saddle": false, "energy_kJ_per_mol": 35.1, "changing_bonds_ang": ["Sn–O 3.65"]}, {"between": ["intermediate 1", "an intermediate with the bond whole, and a new group other than water on the metal"], "is_a_saddle": true, "energy_kJ_per_mol": 37.4, "changing_bonds_ang": ["O–H 1.08", "O–H 1.22", "O–H 1.38", "O–H 1.20"]}]}, "starts_in_the_search": 8404, "doubts": ["Some of these results are doubtful; see the notes after them."], "series": ["Sn(OH)–OSn(OH)₂CH₃, with OH or CH₃ on the centre, in which what changes is the number of CH₃ groups on the centre", "Sn(CH₃)(OH)₂–OSn(OH)₂CH₃ with each etchant"], "structures_ang": {"the separate cluster": ["C 0.478 3.279 -1.339", "Sn 0.606 1.478 -0.224", "O 2.333 0.437 -0.178", "O 0.247 1.536 1.766", "O -0.559 -0.029 -0.794", "Sn -0.592 -1.748 0.231", "C -1.932 -3.265 -0.394", "O 1.352 -2.274 0.199", "O -0.909 -1.100 2.112", "H 0.717 3.039 -2.384", "H 1.204 3.986 -0.918", "H -0.548 3.657 -1.242", "H 3.039 0.895 0.306", "H -0.329 2.275 2.018", "H -1.854 -4.095 0.322", "H -2.945 -2.843 -0.394", "H -1.639 -3.589 -1.401", "H 1.882 -1.450 0.131", "H -0.551 -0.188 2.183"], "the reactants' complex": ["C -0.335 -3.867 1.893", "Sn -0.434 -2.014 0.874", "O 0.958 -2.655 -0.770", "O -1.834 -1.476 -0.477", "O 0.752 -0.453 1.086", "Sn 0.333 1.488 0.881", "C 0.482 3.592 0.592", "O -1.302 1.145 -0.540", "O 1.868 1.231 -0.864", "O 1.042 -0.715 -2.454", "C -0.048 -0.527 -3.092", "O -0.962 -1.369 -3.214", "C -0.240 0.863 -3.727", "O 0.111 1.011 -4.916", "O -0.755 1.753 -2.982", "O -1.815 -1.080 2.388", "O 2.140 1.604 2.361", "O -0.996 1.319 2.478", "H 0.109 -4.608 1.217", "H -1.360 -4.144 2.173", "H 0.287 -3.723 2.786", "H 1.020 -1.943 -1.501", "H -1.567 -1.694 -1.395", "H -0.005 4.084 1.444", "H -0.031 3.838 -0.346", "H 1.544 3.866 0.539", "H -1.598 -0.073 2.475", "H 1.604 0.509 -1.508", "H 0.718 -3.489 -1.208", "H 1.975 2.034 -1.400", "H -1.084 1.392 -1.509", "H -2.760 -1.154 2.176", "H 2.822 2.259 2.136", "H 2.603 0.753 2.444", "H -1.628 2.053 2.517", "H -1.615 0.193 -0.556"], "saddle 1": ["C -3.770 -1.284 -1.422", "Sn -1.729 -0.855 -1.007", "O -1.115 -2.670 0.117", "O -0.824 -1.510 -2.706", "O 0.085 -0.174 -0.277", "Sn 1.237 -0.148 1.469", "C 3.072 0.244 2.471", "O 1.123 -2.224 1.333", "O -0.413 -0.147 2.679", "O 3.912 2.173 -1.037", "C 2.828 1.575 -1.136", "O 2.560 0.425 -0.643", "C 1.684 2.241 -1.948", "O 0.631 2.559 -1.294", "O 1.850 2.398 -3.169", "O -1.749 1.304 -1.700", "O 0.664 2.045 1.240", "O -2.343 0.046 0.989", "H -4.365 -0.392 -1.186", "H -3.848 -1.541 -2.486", "H -4.073 -2.131 -0.792", "H -1.756 -3.008 0.765", "H 0.145 -1.495 -2.670", "H 2.896 0.085 3.543", "H 3.361 1.282 2.264", "H 3.819 -0.461 2.085", "H 1.904 -2.632 0.927", "H -0.486 -0.983 3.166", "H -0.214 -2.562 0.606", "H 0.771 -0.016 -0.957", "H -2.069 1.450 -2.606", "H -0.874 1.781 -1.624", "H 1.273 2.659 1.681", "H 0.644 2.309 0.255", "H -3.179 -0.304 1.336", "H -1.650 -0.035 1.734"], "intermediate 1": ["C -3.508 -1.581 -1.737", "Sn -1.543 -0.871 -1.318", "O -0.707 -2.743 -0.480", "O -0.655 -1.132 -3.133", "O 0.296 -0.129 -0.608", "Sn 1.544 -0.282 1.142", "C 3.079 -0.171 2.626", "O 1.602 -2.246 0.474", "O -0.175 -0.611 2.257", "O 0.988 1.868 1.195", "C 0.899 2.662 0.192", "O 1.629 2.634 -0.818", "C -0.252 3.677 0.265", "O -1.345 3.288 -0.244", "O -0.031 4.776 0.810", "O -1.943 1.277 -1.757", "O 3.035 0.386 -0.526", "O -2.144 -0.254 0.743", "H -4.231 -0.941 -1.215", "H -3.659 -1.532 -2.824", "H -3.585 -2.618 -1.384", "H -1.271 -3.182 0.179", "H 0.305 -1.000 -3.107", "H 2.932 -1.007 3.323", "H 2.981 0.790 3.149", "H 4.057 -0.246 2.133", "H 1.937 -2.849 1.157", "H -0.200 -0.034 3.036", "H 0.231 -2.625 -0.054", "H 0.637 0.492 -1.271", "H -1.656 1.540 -2.647", "H -1.626 2.013 -1.123", "H 2.751 1.316 -0.749", "H 3.948 0.445 -0.198", "H -2.932 -0.719 1.068", "H -1.388 -0.392 1.444"], "saddle 2": ["C 2.579 -2.890 -0.261", "Sn 0.878 -1.637 0.039", "O 2.003 0.209 -0.592", "O 1.276 -1.187 2.121", "O -0.590 -0.132 0.245", "Sn -0.805 1.768 1.086", "C 0.275 3.591 0.898", "O -2.783 -1.499 -0.404", "O -2.525 1.564 2.103", "O -0.736 0.483 -3.105", "C -0.676 1.417 -2.269", "O 0.362 1.863 -1.713", "C -2.016 2.056 -1.832", "O -2.210 2.145 -0.562", "O -2.827 2.425 -2.686", "O -0.680 -2.905 0.476", "O 0.297 0.981 2.719", "O 0.309 -1.705 -2.138", "H 3.347 -2.323 -0.802", "H 2.252 -3.758 -0.850", "H 2.949 -3.208 0.723", "H 2.808 0.022 -1.103", "H 2.212 -1.251 2.371", "H 0.220 4.100 1.870", "H -0.186 4.190 0.105", "H 1.314 3.338 0.651", "H 0.953 1.611 3.054", "H 1.450 0.861 -1.133", "H -2.196 -2.228 -0.077", "H -3.483 -1.409 0.260", "H -0.357 -2.390 -2.319", "H -0.458 -3.821 0.249", "H -2.329 1.299 3.016", "H 0.901 -0.228 2.441", "H -1.481 -0.496 -0.029", "H -0.045 -0.858 -2.553"], "intermediate 2": ["C 3.873 -1.724 -0.106", "Sn 1.893 -1.020 -0.483", "O 2.449 1.056 -0.992", "O 1.778 -0.158 1.588", "O -0.086 -0.315 -0.573", "Sn -1.261 1.371 0.124", "C -2.504 2.970 0.823", "O -0.623 0.576 1.951", "O 0.425 2.430 -0.479", "O -4.445 -1.031 -1.256", "C -3.493 -0.273 -1.064", "O -2.869 -0.131 0.049", "C -2.961 0.613 -2.246", "O -1.943 1.347 -1.963", "O -3.515 0.561 -3.343", "O -1.057 -2.079 2.084", "O 1.467 -1.575 -2.405", "O 0.840 -2.759 0.440", "H 4.407 -1.767 -1.065", "H 3.805 -2.724 0.344", "H 4.363 -1.023 0.581", "H 2.689 1.174 -1.926", "H 2.411 0.565 1.730", "H -1.869 3.716 1.321", "H -3.237 2.560 1.531", "H -3.017 3.422 -0.038", "H -0.447 -0.669 -1.402", "H 0.536 3.263 0.004", "H -0.862 1.137 2.706", "H -0.983 -1.086 2.087", "H 0.085 -2.523 1.082", "H -1.926 -2.264 1.694", "H 1.643 1.697 -0.796", "H 2.156 -2.163 -2.753", "H 0.852 0.200 1.838", "H 1.427 -3.373 0.911"], "saddle 3": ["C -0.654 2.526 -1.440", "Sn 0.060 0.619 -2.038", "O 0.132 -0.071 -3.928", "O -2.146 -0.032 -2.362", "O 0.324 -0.895 -0.745", "Sn 1.899 -0.441 1.621", "C 2.997 -0.152 3.412", "O 2.860 1.048 0.374", "O 2.562 -1.893 0.423", "O -1.986 -1.428 2.756", "C -0.931 -0.963 2.342", "O 0.196 -1.587 2.289", "C -0.880 0.517 1.839", "O 0.299 0.973 1.587", "O -1.919 1.163 1.718", "O -1.876 -2.561 -0.287", "O 2.127 1.016 -1.986", "O -3.512 -0.279 -0.073", "H 0.182 3.076 -0.990", "H -1.028 3.047 -2.331", "H -1.461 2.377 -0.712", "H 1.038 -0.010 -4.270", "H -2.235 -0.901 -2.786", "H 4.065 -0.263 3.183", "H 2.783 0.862 3.775", "H 2.673 -0.903 4.145", "H 2.571 1.046 -0.661", "H 1.923 -1.886 -0.318", "H 2.748 1.958 0.697", "H -0.473 -1.457 -0.597", "H -2.569 -1.880 -0.152", "H -2.109 -2.983 -1.128", "H -2.696 -0.076 -1.531", "H 2.652 0.341 -2.443", "H -4.475 -0.177 -0.029", "H -3.138 0.268 0.651"], "the products' complex": ["C -4.295 1.254 0.578", "Sn -2.246 0.758 0.339", "O 3.692 0.096 1.754", "O -0.794 -3.075 1.000", "O -1.460 0.179 2.163", "Sn 2.295 -0.432 0.376", "C 2.757 -2.410 -0.285", "O 0.769 -1.083 1.796", "O -2.325 1.417 -1.953", "O 2.896 1.823 -3.127", "C 2.508 1.150 -2.176", "O 3.236 0.753 -1.191", "C 1.010 0.704 -2.104", "O 0.729 -0.089 -1.138", "O 0.201 1.121 -2.938", "O 1.523 1.535 0.979", "O -0.837 2.226 0.315", "O -1.762 -1.026 -0.463", "H -4.603 0.980 1.596", "H -4.400 2.335 0.415", "H -4.871 0.693 -0.170", "H 4.292 -0.648 1.919", "H -0.433 -3.709 0.363", "H 3.095 -2.997 0.579", "H 3.549 -2.346 -1.043", "H 1.846 -2.847 -0.715", "H -0.036 -0.480 1.974", "H 0.338 -1.947 1.530", "H -1.253 -2.383 0.449", "H -1.450 0.907 2.804", "H 0.567 1.802 0.707", "H 1.617 1.719 1.927", "H -0.833 2.747 -0.504", "H -1.448 1.251 -2.392", "H -2.975 0.903 -2.460", "H -0.897 -0.882 -0.905"]}, "notes_on_the_results": {"doubts": ["For saddle 2: the surface is so flat that the vibrations don't confirm it as a saddle."]}, "run_times": ["search by a learned potential (OrbMol-v2) plus a model of solvation (36 atoms): 1,065 s on 32 vCPUs (AMD EPYC).", "convergence of saddles, with the descents to their ends, by B3LYP-D4 in C-PCM water, in PySCF, 11 runs (36 atoms): 642 to 2,870 s each on 16 vCPUs (AMD EPYC, Intel Xeon).", "relaxation of the lowest candidates by B3LYP-D4 in C-PCM water, in PySCF, 11 runs (36 atoms): 567 to 2,106 s each on 16 vCPUs (AMD EPYC, Intel Xeon).", "search by a learned potential (OrbMol-v2) plus a model of solvation, 7 runs (11 to 36 atoms): 76 to 2,198 s each on 16 vCPUs (AMD EPYC).", "vibrations by B3LYP-D4 in C-PCM water, in PySCF, 16 runs (36 atoms): 729 to 2,383 s each on 32 vCPUs (AMD EPYC, Intel Xeon).", "def2-TZVPD single points in PySCF, in four functionals in SMD water, and in ωB97M-V also in C-PCM and a vacuum, 18 runs (36 atoms): 774 to 1,147 s each on 16 vCPUs (AMD EPYC, Intel Xeon).", "relaxation of the lowest candidates by B3LYP-D4 in C-PCM water, in PySCF, 2 runs (16 to 19 atoms): 281 to 291 s each on 8 vCPUs (AMD EPYC).", "vibrations by B3LYP-D4 in C-PCM water, in PySCF, 4 runs (16 to 19 atoms): 163 to 412 s each on 16 vCPUs (AMD EPYC, Intel Xeon).", "relaxation of the lowest candidates by B3LYP-D4 in C-PCM water, in PySCF, 5 runs (8 to 17 atoms): 129 to 302 s each on 4 vCPUs (AMD EPYC).", "def2-TZVPD single points in PySCF, in four functionals in SMD water, and in ωB97M-V also in C-PCM and a vacuum, 6 runs (8 to 19 atoms): 79 to 623 s each on 4 vCPUs (AMD EPYC, Intel Xeon).", "search by a learned potential (OrbMol-v2) plus a model of solvation (8 atoms): 61 s on 4 vCPUs (AMD EPYC).", "vibrations by B3LYP-D4 in C-PCM water, in PySCF, 2 runs (8 to 11 atoms): 72 to 174 s each on 4 vCPUs (AMD EPYC, Intel Xeon)."]}